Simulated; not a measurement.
{"formula": "SrV2(P2O7)2", "space_group": "P-1", "property": "lattice thermal conductivity", "of": {"temperature_K": 600}, "method": {"name": "the phonons' Boltzmann equation with three-phonon, four-phonon and isotope scattering but none by spins, and wave-like tunnelling between branches, on forces from r²SCAN+U", "program": "The DFT code, phono3py 4.13 and FourPhonon 1.3, with our own scripts for the force constants", "known_error": "In our test of r²SCAN near 300 K on 7 crystals with such strongly damped phonons, it was typically a factor of 1.4 from the measured value, and mostly too low. None of those was a metal or a magnet, or held hydrogen."}, "notes": ["The crystal is taken as perfectly ordered, and any mixing of its elements on one kind of site, as in a solid solution, would usually lower the conductivity, and greatly if their masses differ widely.", "The conductivity is a mean over directions, for the perfect lattice as it is at 0 K, whether or not that survives to this temperature.", "The force constants were fitted to the forces in 142 randomly displaced supercells, with Born charges found by perturbation theory with PBEsol+U, on the crystal as relaxed in that, with a U of 2.4 eV on V.", "The forces are those of the ferromagnetic state that was calculated, at 0 K. Heat that the spins carry is left out, and so is their scattering of phonons. That scattering would lower the lattice's part, above all where the spins are disordered. In our test at 300 K, MnF₂, MnO and MnTe, and NiO and Fe₂O₃ with a U, came out at 0.7 to 1.4 times their measured conductivities, but Cr₂O₃ at 3.4 times.", "The strongest bonds set the cubic forces' share, which says little of a loosely held atom.", "The carriers' medians are weighted by the heat that each mode carries, and that of the free path needn't be the product of the other two. These medians follow whichever modes still carry the heat, so more scattering can raise them.", "Branches are counted from the lowest at each wavevector.", "The phonons' mesh has 315 wavevectors, and a listed mode's share of the heat is that of all its equivalent wavevectors together. The modes nearest Γ also stand for the longer waves that the mesh misses, so their shares, and those of the lowest frequencies, depend on the mesh. The four-phonon rates are sampled at random, so the lifetime and share of a mode that is scattered mostly that way can be far off.", "Tunnelling between branches is in the conductivity, and is left out of the shares of the heat and of the medians.", "The grains' walls are taken to scatter every phonon. The values by axis within one grain have the bulk crystal's tunnelling.", "An element's sites are numbered in the order in which the structure lists them.", "The heat capacity and the diffusivity too are the vibrations' alone.", "Wavevectors q are in the reciprocal axes of the conventional cell.", "The remaining notes are on the crystal's structure and ground state.", "In our tests on oxides, the gap in r²SCAN with a U missed measured ones by 0.5 eV on average, and was about as often too wide as too narrow.", "r²SCAN+U can choose the wrong magnetic order, or give one to a crystal that really has none."], "caution": "Some of these results are doubtful; see the notes after them.", "structure": {"cell": {"a": 4.815, "b": 7.141, "c": 7.882, "alpha": 89.67, "beta": 87.43, "gamma": 73.3}, "sites": [["Sr", "1a", 0, 0, 0], ["V", "1b", 0, 0, 0.5], ["V", "1e", 0.5, 0.5, 0], ["P", "2i", 0.0283, 0.384, 0.2472], ["P", "2i", 0.382, 0.2266, 0.7039], ["O", "2i", 0.085, 0.2012, 0.3507], ["O", "2i", 0.1202, 0.6482, 0.9152], ["O", "2i", 0.1773, 0.0977, 0.7096], ["O", "2i", 0.1976, 0.4432, 0.6507], ["O", "2i", 0.301, 0.4426, 0.2073], ["O", "2i", 0.3824, 0.8276, 0.4332], ["O", "2i", 0.4884, 0.237, 0.8841]], "relaxed_in": "r²SCAN+U (U = 1 eV on V)", "starting_structure": "a calculated one from the Materials Project"}, "values": {"conductivity_W_per_m_K": 1.7, "conductivity_by_axis_W_per_m_K": {"a": 1.9, "b": 1.9, "c": 1.5}, "principal_conductivities_W_per_m_K": [1.5, 1.8, 1.9], "isotopically_pure_conductivity_W_per_m_K": 1.7, "conductivity_in_100_nm_grains_W_per_m_K": 1.7, "conductivity_by_axis_within_one_100_nm_grain_W_per_m_K": {"a": 1.8, "b": 1.8, "c": 1.4}, "frequency_below_which_heat_is_carried_in_100_nm_grains_cm-1": {"50%": 103, "90%": 530}, "percent_of_heat_by_the_lowest_three_branches_in_100_nm_grains": 38, "lattice_thermal_diffusivity_mm2_per_s": 0.6, "isochoric_heat_capacity_MJ_per_m3_K": 2.87, "heat_carriers": {"median_free_path_nm": 2.0, "median_speed_km_per_s": 2.5, "median_lifetime_ps": 0.85, "percent_of_heat_capacity_that_carries_half_the_heat": 2.8}, "frequency_below_which_heat_is_carried_cm-1": {"50%": 96, "90%": 507}, "percent_of_heat_by_frequency_cm-1": {"0 to 100": 52, "100 to 200": 21, "200 to 300": 9, "300 to 400": 6, "400 to 500": 3, "500 to 600": 3, "600 to 700": 1, "700 to 800": 0, "800 to 900": 0, "900 to 1000": 0, "over 1000": 5}, "percent_of_heat_by_branch": {"1": 14, "2": 16, "3": 12, "4": 8, "5": 6, "6": 3, "7 to 63": 41}, "modes_that_carry_the_most_heat": [{"branch": 1, "at": "q = (1/9, 1/7, 0)", "equivalent_wavevectors": 2, "frequency_cm-1": 32, "speed_km_per_s": 4.0, "lifetime_ps": 10, "percent_of_heat": 2.9}, {"branch": 2, "at": "q = (1/9, 0, 0)", "equivalent_wavevectors": 2, "frequency_cm-1": 32, "speed_km_per_s": 4.2, "lifetime_ps": 7.9, "percent_of_heat": 2.4}, {"branch": 2, "at": "q = (1/9, 1/7, 0)", "equivalent_wavevectors": 2, "frequency_cm-1": 39, "speed_km_per_s": 4.1, "lifetime_ps": 6.8, "percent_of_heat": 1.9}, {"branch": 2, "at": "q = (0, 0, 1/5)", "equivalent_wavevectors": 2, "frequency_cm-1": 35, "speed_km_per_s": 4.1, "lifetime_ps": 5.6, "percent_of_heat": 1.9}, {"branch": 3, "at": "q = (0, 0, 1/5)", "equivalent_wavevectors": 2, "frequency_cm-1": 47, "speed_km_per_s": 4.9, "lifetime_ps": 3.6, "percent_of_heat": 1.8}, {"branch": 2, "at": "q = (1/9, 0, 1/5)", "equivalent_wavevectors": 2, "frequency_cm-1": 45, "speed_km_per_s": 4.2, "lifetime_ps": 5.7, "percent_of_heat": 1.6}, {"branch": 2, "at": "q = (0, 1/7, 0)", "equivalent_wavevectors": 2, "frequency_cm-1": 26, "speed_km_per_s": 3.7, "lifetime_ps": 7.7, "percent_of_heat": 1.6}, {"branch": 3, "at": "q = (0, 1/7, 0)", "equivalent_wavevectors": 2, "frequency_cm-1": 50, "speed_km_per_s": 6.2, "lifetime_ps": 2.5, "percent_of_heat": 1.4}], "heat_capacity_weighted_anharmonic_linewidth_percent_of_frequency": 4.7, "cubic_forces_at_classical_thermal_displacements_percent_of_harmonic": 19, "four_phonon_percent_of_heat_carrying_phonons_scattering": 24, "tunnelling_percent_of_conductivity": 39}, "ground_state": {"method": "r²SCAN+U", "program": "dft", "energy_above_hull_meV_per_atom": 0, "magnetic_order": "ferromagnetic", "kind_of_order_is_decided_in_this_method": false}, "notes_on_the_results": {"notes": ["The direction of the lowest principal value lies 15° from c.", "The conductivity would be 24% higher without four-phonon scattering, and 1% lower in the relaxation-time approximation.", "Our own correction for the longest sound waves, which phono3py's mesh samples poorly, gives 7% of the conductivity.", "Tunnelling isn't calculated again for the mean values without four-phonon scattering, with one isotope of each element and in grains, but is held at 0.68 W/(m K).", "By the fitted force constants, the lowest optical mode at Γ is 53 cm⁻¹, moving the atoms mostly along a, with 81% of its kinetic energy on Sr and 10% on O; and the lowest mode of the waves that double the cell, at q = (0, 0, 1/2), is 36 cm⁻¹, with 53% of its kinetic energy on O (22% on O1), 30% on Sr and 14% on P (12% on P2). Under 40 cm⁻¹ the fit can be off by tens of cm⁻¹, and can hide a weak instability.", "At 600 K its phonons are strongly damped. Heat then also shifts their frequencies, which is left out, and can change the value by a third or more.", "A separate calculation of its harmonic spectrum, by frozen waves, found no imaginary mode at its own wavevectors.", "The remaining notes are on the crystal's structure and ground state.", "The magnetic order is undecided, since the lowest states are too close to rank with confidence.", "The gap depends on the order: in r²SCAN+U and on the same k-points, another state, with opposed spins and no net moment, has a gap that is 0.07 eV wider."]}, "run_times": {"this_property": ["Drawing of randomly displaced supercells: 4 s on 4 vCPUs (AMD EPYC).", "r²SCAN+U single point, 146 runs (spin-polarised): from 32 s (63 atoms, 2×2×2 k-mesh) to 8.9 min (105 atoms, 2×2×2 k-mesh) on 16 vCPUs (AMD EPYC), summing to 4.7 h.", "PBEsol+U single point, 4 runs (21 atoms, spin-polarised): from 14 s (24 k-points, light settings) to 37 s (45 k-points) on 4 vCPUs (Intel Xeon), summing to 1.7 min.", "PBEsol+U single point (21 atoms, 160 k-points, spin-polarised): 22 s on 16 vCPUs (AMD EPYC).", "PBEsol+U search for the lowest filling of the orbitals, 2 runs (21 atoms, 12 k-points, spin-polarised, light settings): 34 to 60 s each on 4 vCPUs (Intel Xeon).", "PBEsol+U relaxation (21 atoms, 45 k-points, spin-polarised, 8 steps): 23 s on 16 vCPUs (AMD EPYC).", "PBEsol+U single point with band energies, 2 runs (21 atoms, 160 k-points, spin-polarised): 19 s (bands at 69 k-points) and 26 s (bands at 156 k-points) on 16 vCPUs (AMD EPYC).", "PBEsol+U DFPT permittivity and Born charges with their ground state (21 atoms, 60 k-points, 240-point k-mesh for the field's response in a reduced basis, spin-polarised): 6.7 min on 16 vCPUs (AMD EPYC).", "phono3py and FourPhonon, phonon Boltzmann transport with three-phonon scattering and randomly sampled four-phonon processes, after a fit of force constants to given forces (21 atoms, 315 three-phonon q-points): 16 min on 16 vCPUs (AMD EPYC).", "Together these used 83 vCPU-hours."]}}